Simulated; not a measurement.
{"formula": "Nb2MnRu3", "space_group": "P6_3/mmc", "property": "plasma frequency and Fermi velocity", "method": {"name": "r²SCAN", "program": "The DFT code and BoltzTraP2 26.3.1", "known_error": "In our tests on 28 metals, its plasma frequencies missed the measured ones by 13% in the median and were mostly too high, most of all in the magnets Fe and FeSn, at 1.7 and 2.6 times the measured."}, "notes": ["BoltzTraP2 interpolated the bands from 4752 irreducible k-points. The sums over the Fermi surface are at 300 K, without spin–orbit coupling, averaged over magnetic domains. The plasma frequency is Drude's, unscreened. All electrons are taken to have one mean free path λ, which isn't calculated. Correlations that make electrons heavier are left out.", "These are the figures of the magnetic order that is given, and can change much with that order.", "The remaining notes are on the crystal's structure and ground state.", "r²SCAN can give a metal moments that are too large, or that the real one lacks, and can choose the wrong order."], "caution": "The crystal's structure or ground state is in some doubt; see the notes after the results.", "values": {"plasma_frequency_eV": 2.46, "rms_fermi_velocity_1e5_m_per_s": 1.87, "resistivity_times_mean_free_path_1e-16_ohm_m2": 16.7, "lowest_plasma_frequency_eV": 2.21, "highest_plasma_frequency_eV": 2.89, "resistivity_times_mean_free_path_along_best_axis_1e-16_ohm_m2": 12.4, "resistivity_times_mean_free_path_along_worst_axis_1e-16_ohm_m2": 20.2}, "structure": {"cell": {"a": 5.152, "c": 7.885}, "sites": [["Nb", "4f", "1/3", "2/3", 0.0638], ["Mn", "2a", 0, 0, 0], ["Ru", "6h", 0.8287, 0.6574, 0.25]], "relaxed_in": "r²SCAN", "starting_structure": "a calculated one from the Open Quantum Materials Database"}, "ground_state": {"method": "r²SCAN", "program": "dft", "energy_above_hull_meV_per_atom": 181, "magnetic_order": "antiferromagnetic"}, "notes_on_the_results": {"notes": ["The plasma frequency is 2.21 eV in the ab plane and 2.89 along c, with a root mean square of 2.46. On their own k-mesh, these sums have 1.00 states per eV and atom at the Fermi level.", "The resistivity times λ is 20.2 × 10⁻¹⁶ Ω m² in the ab plane and 12.4 along c, with a harmonic mean of 16.7.", "The remaining notes are on the crystal's structure and ground state.", "A non-collinear magnetic order, of which none was calculated, is likely to be lower."]}, "run_times": {"this_property": ["r²SCAN single point with band energies, 42 runs (24 atoms, 400 k-points, spin-polarised): from 49 s (bands at 135 k-points) to 8.0 min (bands at 264 k-points) on 16 vCPUs, summing to 2.5 h.", "BoltzTraP2, band interpolation and Boltzmann transport, 5 runs (24 atoms): from 8 s (38 bands, 52 irreducible k-points) to 28 s (38 bands, 1,768 irreducible k-points) on 4 vCPUs, summing to 64 s.", "BoltzTraP2, band interpolation and Boltzmann transport (24 atoms, 38 bands, 4,752 irreducible k-points): 2.3 min on 32 vCPUs (AMD EPYC).", "Together these used 41 vCPU-hours."]}}